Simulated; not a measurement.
{"material": "amorphous Sc₀.₅Y₀.₅O₁.₀₉N₀.₂₇ on GaN", "family": "amorphous insulators on GaN and silicon carbide", "design": {"channel": "GaN", "host": "Y", "guest": "Sc", "share": 0.5, "nitrogen": 0.2}, "what": "one periodic stack of amorphous Sc₀.₅Y₀.₅O₁.₀₉N₀.₂₇ and GaN(0001), with two interfaces", "formula": "Ga120Sc23Y23H18N134O57", "method": "Quenched from the melt with the learned potential PET-MAD, and partly relaxed in r²SCAN with the channel's inner planes held. The barriers use this stack's line-up, HSE06 edges for the channel, and dielectric-dependent PBE0 edges for the vibrating glass. The channel is two mirrored halves, whose backs are capped with hydrogen and face each other across a gap.", "check_against_measurements": {"summary": "Barriers for holes were compared with 18 photoemission values from three groups, mostly of simple oxides on GaN. A change of insulator within one group's values was 0.63 eV off, against 1.03 eV for predicting no change, but among the metal oxides alone it was hardly better than predicting no change. Barriers for electrons failed the same check (1.6 eV off, no better than no change), and oxynitrides, the interface's own dipole and the other properties are unchecked.", "properties": {"barrier for holes": {"bar": "missed, with an error in a change of 0.63 eV, where 0.5 was allowed and predicting no change gives 1.03", "least_change_taken_as_resolved": "0.65 eV"}}, "failed": {"barrier for electrons": "an error in a change of 1.63 eV, against a bar of 0.50 and 1.60 for predicting no change"}}, "known_limit": "Against 12 measured cases on GaN and SiC, ten of this method's conduction edges were within about 0.8 eV, as often high as low. MgO's was about 3 eV too low, and that of an oxide of Al and Ti 1.5 eV too high. So a change in the barrier for electrons between insulators was no better than predicting none.", "caveats": ["By our own rule, a cell is partly crystallised if its cations' strongest Bragg peak is over half a perfect crystal's. Glassy ones have 0.15 to 0.4 of it, and some lie between.", "The hybrid's gaps of these glasses can miss those of real films by about 2 eV either way. Silica's is 9.9 eV against a measured 8.9 (Afanas'ev and Stesmans, 2000), and MgO's barriers on GaN are 2.3 eV for holes and 0.1 for electrons, against a measured 1.2 and 2.8 (Supardan and colleagues, 2019)."], "quench_ps": 13.8, "partly_crystallised": false, "strongest_bragg_peak_of_the_cations": 0.306, "barriers_ev": {"electrons": 0.786, "holes": 0.181}, "r2scan_gap_at_one_k_point_ev": 1.562, "largest_force_left_ev_angstrom": 0.045, "structure_from_learned_potential": {"lattice_angstrom": [[9.567, 5.524, 0.0], [-9.567, 5.524, 0.0], [0.0, 0.0, 47.354]], "sites_fractional": [["Ga", 0.9966, 0.4987, 0.5922], ["Ga", 0.1633, 0.835, 0.5952], ["Ga", 0.9998, 0.9989, 0.5933], ["Ga", 0.1644, 0.3301, 0.5947], ["Ga", 0.3286, 0.6653, 0.5905], ["Ga", 0.3346, 0.1691, 0.5916], ["Ga", 0.4958, 0.4974, 0.5913], ["Ga", 0.6637, 0.832, 0.5919], ["Ga", 0.4986, 0.9981, 0.5919], ["Ga", 0.6691, 0.3301, 0.5952], ["Ga", 0.8347, 0.6673, 0.5922], ["Ga", 0.8328, 0.1642, 0.593], ["N", 0.1621, 0.6675, 0.579], ["N", 0.3318, 0.9994, 0.5793], ["N", 0.1652, 0.1655, 0.5792], ["N", 0.3284, 0.4964, 0.579], ["N", 0.4981, 0.8314, 0.5786], ["N", 0.5037, 0.3339, 0.5791], ["N", 0.6645, 0.6655, 0.5792], ["N", 0.8317, 0.9983, 0.5793], ["N", 0.6668, 0.1641, 0.5792], ["N", 0.8318, 0.4995, 0.579], ["N", 0.9996, 0.834, 0.5791], ["N", 0.9994, 0.3317, 0.5799], ["Ga", 0.1654, 0.6672, 0.5379], ["Ga", 0.3326, 0.9993, 0.538], ["Ga", 0.1662, 0.1665, 0.538], ["Ga", 0.3323, 0.4989, 0.5377], ["Ga", 0.5002, 0.8335, 0.5374], ["Ga", 0.5013, 0.3333, 0.5379], ["Ga", 0.6667, 0.6666, 0.5377], ["Ga", 0.8335, 0.0001, 0.5379], ["Ga", 0.667, 0.1669, 0.5381], ["Ga", 0.8328, 0.4997, 0.538], ["Ga", 0.0005, 0.8336, 0.538], ["Ga", 0.0004, 0.3331, 0.5382], ["N", 0.0, 0.5, 0.5242], ["N", 0.1667, 0.8333, 0.5242], ["N", 0.0, 0.0, 0.5242], ["N", 0.1667, 0.3333, 0.5242], ["N", 0.3333, 0.6667, 0.5242], ["N", 0.3333, 0.1667, 0.5242], ["N", 0.5, 0.5, 0.5242], ["N", 0.6667, 0.8333, 0.5242], ["N", 0.5, 0.0, 0.5242], ["N", 0.6667, 0.3333, 0.5242], ["N", 0.8333, 0.6667, 0.5242], ["N", 0.8333, 0.1667, 0.5242], ["Ga", 0.0, 0.5, 0.4828], ["Ga", 0.1667, 0.8333, 0.4828], ["Ga", 0.0, 0.0, 0.4828], ["Ga", 0.1667, 0.3333, 0.4828], ["Ga", 0.3333, 0.6667, 0.4828], ["Ga", 0.3333, 0.1667, 0.4828], ["Ga", 0.5, 0.5, 0.4828], ["Ga", 0.6667, 0.8333, 0.4828], ["Ga", 0.5, 0.0, 0.4828], ["Ga", 0.6667, 0.3333, 0.4828], ["Ga", 0.8333, 0.6667, 0.4828], ["Ga", 0.8333, 0.1667, 0.4828], ["N", 0.1667, 0.6667, 0.4693], ["N", 0.3333, 1.0, 0.4693], ["N", 0.1667, 0.1667, 0.4693], ["N", 0.3333, 0.5, 0.4693], ["N", 0.5, 0.8333, 0.4693], ["N", 0.5, 0.3333, 0.4693], ["N", 0.6667, 0.6667, 0.4693], ["N", 0.8333, 1.0, 0.4693], ["N", 0.6667, 0.1667, 0.4693], ["N", 0.8333, 0.5, 0.4693], ["N", 0.0, 0.8333, 0.4693], ["N", 1.0, 0.3333, 0.4693], ["Ga", 0.1667, 0.6667, 0.428], ["Ga", 0.3333, 1.0, 0.428], ["Ga", 0.1667, 0.1667, 0.428], ["Ga", 0.3333, 0.5, 0.428], ["Ga", 0.5, 0.8333, 0.428], ["Ga", 0.5, 0.3333, 0.428], ["Ga", 0.6667, 0.6667, 0.428], ["Ga", 0.8333, 1.0, 0.428], ["Ga", 0.6667, 0.1667, 0.428], ["Ga", 0.8333, 0.5, 0.428], ["Ga", 0.0, 0.8333, 0.428], ["Ga", 1.0, 0.3333, 0.428], ["N", 0.0, 0.5, 0.4145], ["N", 0.1667, 0.8333, 0.4145], ["N", 0.0, 0.0, 0.4145], ["N", 0.1667, 0.3333, 0.4145], ["N", 0.3333, 0.6667, 0.4145], ["N", 0.3333, 0.1667, 0.4145], ["N", 0.5, 0.5, 0.4145], ["N", 0.6667, 0.8333, 0.4145], ["N", 0.5, 0.0, 0.4145], ["N", 0.6667, 0.3333, 0.4145], ["N", 0.8333, 0.6667, 0.4145], ["N", 0.8333, 0.1667, 0.4145], ["Ga", 0.0, 0.5, 0.3731], ["Ga", 0.1667, 0.8333, 0.3731], ["Ga", 0.0, 0.0, 0.3731], ["Ga", 0.1667, 0.3333, 0.3731], ["Ga", 0.3333, 0.6667, 0.3731], ["Ga", 0.3333, 0.1667, 0.3731], ["Ga", 0.5, 0.5, 0.3731], ["Ga", 0.6667, 0.8333, 0.3731], ["Ga", 0.5, 0.0, 0.3731], ["Ga", 0.6667, 0.3333, 0.3731], ["Ga", 0.8333, 0.6667, 0.3731], ["Ga", 0.8333, 0.1667, 0.3731], ["N", 0.1667, 0.6667, 0.3596], ["N", 0.3333, 1.0, 0.3596], ["N", 0.1667, 0.1667, 0.3596], ["N", 0.3333, 0.5, 0.3596], ["N", 0.5, 0.8333, 0.3596], ["N", 0.5, 0.3333, 0.3596], ["N", 0.6667, 0.6667, 0.3596], ["N", 0.8333, 1.0, 0.3596], ["N", 0.6667, 0.1667, 0.3596], ["N", 0.8333, 0.5, 0.3596], ["N", 0.0, 0.8333, 0.3596], ["N", 1.0, 0.3333, 0.3596], ["H", 0.3333, 1.0, 0.3381], ["H", 0.1667, 0.1667, 0.3381], ["H", 0.3333, 0.5, 0.3381], ["H", 0.5, 0.8333, 0.3381], ["H", 0.6667, 0.6667, 0.3381], ["H", 0.6667, 0.1667, 0.3381], ["H", 0.8333, 0.5, 0.3381], ["H", 0.0, 0.8333, 0.3381], ["H", 1.0, 0.3333, 0.3381], ["Ga", 0.0063, 0.5097, 0.9982], ["Ga", 0.1658, 0.8536, 0.9999], ["Ga", 0.0143, 0.0015, 0.0002], ["Ga", 0.167, 0.3413, 0.0078], ["Ga", 0.3361, 0.6817, 0.9987], ["Ga", 0.3145, 0.1491, 0.9997], ["Ga", 0.4951, 0.4959, 0.9963], ["Ga", 0.6669, 0.8352, 0.0007], ["Ga", 0.5041, 0.0076, 0.0002], ["Ga", 0.6644, 0.3307, 0.0014], ["Ga", 0.8298, 0.6646, 0.0009], ["Ga", 0.8362, 0.1672, 0.9962], ["N", 0.167, 0.6786, 0.012], ["N", 0.3399, 0.0019, 0.0154], ["N", 0.1665, 0.1766, 0.0158], ["N", 0.3351, 0.5102, 0.0121], ["N", 0.5037, 0.8402, 0.014], ["N", 0.4895, 0.3255, 0.0112], ["N", 0.6605, 0.6623, 0.0126], ["N", 0.8412, 0.002, 0.0115], ["N", 0.6738, 0.1684, 0.0136], ["N", 0.8345, 0.5, 0.0132], ["N", 0.9905, 0.8268, 0.0155], ["N", 0.9983, 0.3392, 0.0124], ["Ga", 0.1667, 0.6688, 0.0539], ["Ga", 0.3347, 0.9999, 0.0556], ["Ga", 0.1669, 0.1663, 0.0565], ["Ga", 0.3364, 0.5037, 0.0549], ["Ga", 0.5005, 0.8346, 0.0549], ["Ga", 0.4979, 0.3321, 0.0537], ["Ga", 0.6661, 0.666, 0.0543], ["Ga", 0.8349, 0.0007, 0.0538], ["Ga", 0.6676, 0.1663, 0.0546], ["Ga", 0.8341, 0.5005, 0.0546], ["Ga", 0.9989, 0.8321, 0.0557], ["Ga", 0.9969, 0.3336, 0.055], ["N", 0.0, 0.5, 0.0684], ["N", 0.1667, 0.8333, 0.0684], ["N", 0.0, 0.0, 0.0684], ["N", 0.1667, 0.3333, 0.0684], ["N", 0.3333, 0.6667, 0.0684], ["N", 0.3333, 0.1667, 0.0684], ["N", 0.5, 0.5, 0.0684], ["N", 0.6667, 0.8333, 0.0684], ["N", 0.5, 0.0, 0.0684], ["N", 0.6667, 0.3333, 0.0684], ["N", 0.8333, 0.6667, 0.0684], ["N", 0.8333, 0.1667, 0.0684], ["Ga", 0.0, 0.5, 0.1097], ["Ga", 0.1667, 0.8333, 0.1097], ["Ga", 0.0, 0.0, 0.1097], ["Ga", 0.1667, 0.3333, 0.1097], ["Ga", 0.3333, 0.6667, 0.1097], ["Ga", 0.3333, 0.1667, 0.1097], ["Ga", 0.5, 0.5, 0.1097], ["Ga", 0.6667, 0.8333, 0.1097], ["Ga", 0.5, 0.0, 0.1097], ["Ga", 0.6667, 0.3333, 0.1097], ["Ga", 0.8333, 0.6667, 0.1097], ["Ga", 0.8333, 0.1667, 0.1097], ["N", 0.1667, 0.6667, 0.1232], ["N", 0.3333, 1.0, 0.1232], ["N", 0.1667, 0.1667, 0.1232], ["N", 0.3333, 0.5, 0.1232], ["N", 0.5, 0.8333, 0.1232], ["N", 0.5, 0.3333, 0.1232], ["N", 0.6667, 0.6667, 0.1232], ["N", 0.8333, 1.0, 0.1232], ["N", 0.6667, 0.1667, 0.1232], ["N", 0.8333, 0.5, 0.1232], ["N", 0.0, 0.8333, 0.1232], ["N", 1.0, 0.3333, 0.1232], ["Ga", 0.1667, 0.6667, 0.1645], ["Ga", 0.3333, 1.0, 0.1645], ["Ga", 0.1667, 0.1667, 0.1645], ["Ga", 0.3333, 0.5, 0.1645], ["Ga", 0.5, 0.8333, 0.1645], ["Ga", 0.5, 0.3333, 0.1645], ["Ga", 0.6667, 0.6667, 0.1645], ["Ga", 0.8333, 1.0, 0.1645], ["Ga", 0.6667, 0.1667, 0.1645], ["Ga", 0.8333, 0.5, 0.1645], ["Ga", 0.0, 0.8333, 0.1645], ["Ga", 1.0, 0.3333, 0.1645], ["N", 0.0, 0.5, 0.1781], ["N", 0.1667, 0.8333, 0.1781], ["N", 0.0, 0.0, 0.1781], ["N", 0.1667, 0.3333, 0.1781], ["N", 0.3333, 0.6667, 0.1781], ["N", 0.3333, 0.1667, 0.1781], ["N", 0.5, 0.5, 0.1781], ["N", 0.6667, 0.8333, 0.1781], ["N", 0.5, 0.0, 0.1781], ["N", 0.6667, 0.3333, 0.1781], ["N", 0.8333, 0.6667, 0.1781], ["N", 0.8333, 0.1667, 0.1781], ["Ga", 0.0, 0.5, 0.2194], ["Ga", 0.1667, 0.8333, 0.2194], ["Ga", 0.0, 0.0, 0.2194], ["Ga", 0.1667, 0.3333, 0.2194], ["Ga", 0.3333, 0.6667, 0.2194], ["Ga", 0.3333, 0.1667, 0.2194], ["Ga", 0.5, 0.5, 0.2194], ["Ga", 0.6667, 0.8333, 0.2194], ["Ga", 0.5, 0.0, 0.2194], ["Ga", 0.6667, 0.3333, 0.2194], ["Ga", 0.8333, 0.6667, 0.2194], ["Ga", 0.8333, 0.1667, 0.2194], ["N", 0.1667, 0.6667, 0.2329], ["N", 0.3333, 1.0, 0.2329], ["N", 0.1667, 0.1667, 0.2329], ["N", 0.3333, 0.5, 0.2329], ["N", 0.5, 0.8333, 0.2329], ["N", 0.5, 0.3333, 0.2329], ["N", 0.6667, 0.6667, 0.2329], ["N", 0.8333, 1.0, 0.2329], ["N", 0.6667, 0.1667, 0.2329], ["N", 0.8333, 0.5, 0.2329], ["N", 0.0, 0.8333, 0.2329], ["N", 1.0, 0.3333, 0.2329], ["H", 0.3333, 1.0, 0.2544], ["H", 0.1667, 0.1667, 0.2544], ["H", 0.3333, 0.5, 0.2544], ["H", 0.5, 0.8333, 0.2544], ["H", 0.6667, 0.6667, 0.2544], ["H", 0.6667, 0.1667, 0.2544], ["H", 0.8333, 0.5, 0.2544], ["H", 0.0, 0.8333, 0.2544], ["H", 1.0, 0.3333, 0.2544], ["Sc", 0.0045, 0.146, 0.6598], ["Y", 0.0381, 0.9335, 0.8177], ["Y", 0.3798, 0.6304, 0.7696], ["O", 0.6541, 0.6619, 0.6821], ["Sc", 0.4379, 0.5955, 0.882], ["O", 0.2137, 0.6505, 0.6894], ["Y", 0.3118, 0.2783, 0.7697], ["Sc", 0.1426, 0.8055, 0.8762], ["Sc", 0.6856, 0.8365, 0.7127], ["Y", 0.0227, 0.6332, 0.7608], ["O", 0.0235, 0.5251, 0.9581], ["O", 0.6076, 0.6586, 0.7403], ["O", 0.9767, 0.991, 0.6321], ["O", 0.2275, 0.3929, 0.7944], ["O", 0.1998, 0.0693, 0.7498], ["O", 0.7222, 0.9855, 0.7407], ["Y", 0.6559, 0.0096, 0.6597], ["O", 0.4162, 0.3971, 0.871], ["O", 0.1476, 0.8044, 0.7314], ["O", 0.6888, 0.3399, 0.9631], ["O", 0.1604, 0.8141, 0.9168], ["O", 0.6555, 0.831, 0.6324], ["O", 0.3454, 0.1783, 0.6308], ["N", 0.8382, 0.9733, 0.6844], ["Y", 0.2043, 0.6425, 0.8322], ["O", 0.1838, 0.6121, 0.7851], ["Sc", 0.6161, 0.4081, 0.8835], ["O", 0.8488, 0.1663, 0.9582], ["Y", 0.9237, 0.4213, 0.8735], ["O", 0.8031, 0.7396, 0.8146], ["N", 0.1616, 0.0035, 0.9748], ["O", 0.8687, 0.1927, 0.7855], ["O", 0.3438, 0.7234, 0.961], ["Y", 0.467, 0.6603, 0.6572], ["Sc", 0.1599, 0.6661, 0.6484], ["O", 0.3447, 0.5709, 0.8428], ["Sc", 0.3635, 0.3996, 0.8287], ["O", 0.1226, 0.608, 0.8777], ["Y", 0.8403, 0.1975, 0.7246], ["N", 0.8265, 0.5734, 0.8681], ["Y", 0.2114, 0.63, 0.9247], ["Sc", 0.6822, 0.6903, 0.9408], ["N", 0.5207, 0.4398, 0.7972], ["Sc", 0.4959, 0.4917, 0.7133], ["O", 0.3175, 0.6622, 0.6295], ["O", 0.6119, 0.588, 0.9032], ["O", 0.4819, 0.4913, 0.6312], ["Sc", 0.3398, 0.012, 0.6482], ["O", 0.6395, 0.8234, 0.9618], ["O", 0.7952, 0.5332, 0.7737], ["Sc", 0.2757, 0.9446, 0.7661], ["Sc", 0.668, 0.6321, 0.7801], ["Sc", 0.8444, 0.1706, 0.8284], ["N", 0.4549, 0.1138, 0.7842], ["Sc", 0.8435, 0.4958, 0.9439], ["O", 0.5187, 0.8324, 0.6912], ["Y", 0.538, 0.2069, 0.707], ["O", 0.3514, 0.4781, 0.6836], ["O", 0.8427, 0.1609, 0.6335], ["N", 0.127, 0.1528, 0.9127], ["O", 0.401, 0.8457, 0.7526], ["O", 0.7115, 0.195, 0.6872], ["Sc", 0.3394, 0.8299, 0.7105], ["N", 0.698, 0.3328, 0.6342], ["Sc", 0.3206, 0.311, 0.6561], ["Sc", 0.6096, 0.3236, 0.7704], ["O", 0.5767, 0.7612, 0.7905], ["O", 0.5087, 0.032, 0.9611], ["Y", 0.8008, 0.7592, 0.877], ["O", 0.6176, 0.3071, 0.8471], ["Y", 0.0702, 0.9438, 0.9306], ["O", 0.4281, 0.7653, 0.9042], ["O", 0.8279, 0.6583, 0.9607], ["O", 0.1726, 0.1665, 0.6829], ["Y", 0.5268, 0.9253, 0.8697], ["O", 0.7748, 0.3683, 0.9099], ["N", 0.6429, 0.0166, 0.8263], ["O", 0.4951, 0.9918, 0.6314], ["O", 0.3211, 0.4538, 0.7396], ["O", 0.491, 0.495, 0.9578], ["N", 0.956, 0.4315, 0.8248], ["Y", 0.6102, 0.0192, 0.776], ["O", 0.9286, 0.2146, 0.873], ["Y", 0.0958, 0.1478, 0.8667], ["O", 0.4982, 0.3379, 0.7394], ["Y", 0.3452, 0.3376, 0.9223], ["O", 0.2817, 0.4866, 0.9098], ["Sc", 0.8553, 0.3294, 0.653], ["O", 0.0159, 0.4246, 0.7439], ["N", 0.1697, 0.8405, 0.6353], ["Sc", 0.8192, 0.8311, 0.6524], ["Y", 0.8725, 0.0947, 0.9185], ["O", 0.0019, 0.4971, 0.6321], ["O", 0.6184, 0.7822, 0.8616], ["O", 0.0367, 0.9088, 0.8646], ["O", 0.9879, 0.2984, 0.6859], ["Sc", 0.5182, 0.8773, 0.9405], ["Sc", 0.0402, 0.3825, 0.7867], ["O", 0.6363, 0.0427, 0.9098], ["Y", 0.4209, 0.1187, 0.8303], ["N", 0.8437, 0.8721, 0.9184], ["Sc", 0.6974, 0.8589, 0.8237], ["O", 0.1618, 0.3039, 0.6336], ["Y", 0.1466, 0.9897, 0.7077], ["O", 0.6739, 0.2191, 0.7449], ["N", 0.3504, 0.0071, 0.6939], ["O", 0.8254, 0.6755, 0.6314], ["N", 0.3158, 0.8854, 0.8502], ["N", 0.2385, 0.1664, 0.8264], ["O", 0.1097, 0.8201, 0.7904], ["Sc", 0.6104, 0.1943, 0.9318], ["O", 0.4907, 0.2554, 0.9125], ["Y", 0.659, 0.491, 0.6514], ["Y", 0.7802, 0.5027, 0.8246], ["Y", 0.1689, 0.4513, 0.7072], ["O", 0.5069, 0.3562, 0.6835], ["O", 0.9058, 0.0223, 0.8315]]}, "structure_after_r2scan": {"lattice_angstrom": [[9.567, 5.524, 0.0], [-9.567, 5.524, 0.0], [0.0, 0.0, 47.354]], "sites_fractional": [["Ga", 0.9972, 0.4975, 0.5922], ["Ga", 0.1637, 0.8333, 0.5951], ["Ga", 0.0001, 0.9981, 0.5931], ["Ga", 0.1652, 0.3291, 0.5946], ["Ga", 0.3299, 0.6642, 0.5905], ["Ga", 0.3351, 0.1682, 0.5916], ["Ga", 0.4967, 0.4966, 0.5913], ["Ga", 0.6645, 0.8312, 0.5921], ["Ga", 0.4997, 0.9973, 0.5919], ["Ga", 0.6705, 0.3292, 0.5952], ["Ga", 0.8354, 0.6666, 0.5921], ["Ga", 0.8336, 0.163, 0.5928], ["N", 0.1632, 0.6661, 0.579], ["N", 0.3329, 0.9988, 0.5794], ["N", 0.1657, 0.1647, 0.5792], ["N", 0.3293, 0.4954, 0.579], ["N", 0.4991, 0.8307, 0.5785], ["N", 0.5043, 0.3334, 0.5791], ["N", 0.6651, 0.665, 0.5792], ["N", 0.8321, 0.9972, 0.5792], ["N", 0.6678, 0.1632, 0.5792], ["N", 0.8329, 0.4991, 0.5789], ["N", 0.0003, 0.8334, 0.5791], ["N", 1.0, 0.3306, 0.5799], ["Ga", 0.1655, 0.6671, 0.5379], ["Ga", 0.3327, 0.9993, 0.5381], ["Ga", 0.1663, 0.1665, 0.5381], ["Ga", 0.3322, 0.4986, 0.5377], ["Ga", 0.5003, 0.8335, 0.5374], ["Ga", 0.5014, 0.3333, 0.538], ["Ga", 0.6667, 0.6666, 0.5378], ["Ga", 0.8334, 0.9999, 0.5379], ["Ga", 0.6671, 0.1669, 0.5381], ["Ga", 0.8329, 0.4997, 0.538], ["Ga", 0.0006, 0.8336, 0.5381], ["Ga", 0.0004, 0.333, 0.5382], ["N", 0.0, 0.5, 0.5242], ["N", 0.1667, 0.8333, 0.5242], ["N", 0.0, 0.0, 0.5242], ["N", 0.1667, 0.3333, 0.5242], ["N", 0.3333, 0.6667, 0.5242], ["N", 0.3333, 0.1667, 0.5242], ["N", 0.5, 0.5, 0.5242], ["N", 0.6667, 0.8333, 0.5242], ["N", 0.5, 0.0, 0.5242], ["N", 0.6667, 0.3333, 0.5242], ["N", 0.8333, 0.6667, 0.5242], ["N", 0.8333, 0.1667, 0.5242], ["Ga", 0.0, 0.5, 0.4828], ["Ga", 0.1667, 0.8333, 0.4828], ["Ga", 0.0, 0.0, 0.4828], ["Ga", 0.1667, 0.3333, 0.4828], ["Ga", 0.3333, 0.6667, 0.4828], ["Ga", 0.3333, 0.1667, 0.4828], ["Ga", 0.5, 0.5, 0.4828], ["Ga", 0.6667, 0.8333, 0.4828], ["Ga", 0.5, 0.0, 0.4828], ["Ga", 0.6667, 0.3333, 0.4828], ["Ga", 0.8333, 0.6667, 0.4828], ["Ga", 0.8333, 0.1667, 0.4828], ["N", 0.1667, 0.6667, 0.4693], ["N", 0.3333, 1.0, 0.4693], ["N", 0.1667, 0.1667, 0.4693], ["N", 0.3333, 0.5, 0.4693], ["N", 0.5, 0.8333, 0.4693], ["N", 0.5, 0.3333, 0.4693], ["N", 0.6667, 0.6667, 0.4693], ["N", 0.8333, 1.0, 0.4693], ["N", 0.6667, 0.1667, 0.4693], ["N", 0.8333, 0.5, 0.4693], ["N", 0.0, 0.8333, 0.4693], ["N", 1.0, 0.3333, 0.4693], ["Ga", 0.1667, 0.6667, 0.428], ["Ga", 0.3333, 1.0, 0.428], ["Ga", 0.1667, 0.1667, 0.428], ["Ga", 0.3333, 0.5, 0.428], ["Ga", 0.5, 0.8333, 0.428], ["Ga", 0.5, 0.3333, 0.428], ["Ga", 0.6667, 0.6667, 0.428], ["Ga", 0.8333, 1.0, 0.428], ["Ga", 0.6667, 0.1667, 0.428], ["Ga", 0.8333, 0.5, 0.428], ["Ga", 0.0, 0.8333, 0.428], ["Ga", 1.0, 0.3333, 0.428], ["N", 0.0, 0.5, 0.4145], ["N", 0.1667, 0.8333, 0.4145], ["N", 0.0, 0.0, 0.4145], ["N", 0.1667, 0.3333, 0.4145], ["N", 0.3333, 0.6667, 0.4145], ["N", 0.3333, 0.1667, 0.4145], ["N", 0.5, 0.5, 0.4145], ["N", 0.6667, 0.8333, 0.4145], ["N", 0.5, 0.0, 0.4145], ["N", 0.6667, 0.3333, 0.4145], ["N", 0.8333, 0.6667, 0.4145], ["N", 0.8333, 0.1667, 0.4145], ["Ga", 0.0, 0.5, 0.3731], ["Ga", 0.1667, 0.8333, 0.3731], ["Ga", 0.0, 0.0, 0.3731], ["Ga", 0.1667, 0.3333, 0.3731], ["Ga", 0.3333, 0.6667, 0.3731], ["Ga", 0.3333, 0.1667, 0.3731], ["Ga", 0.5, 0.5, 0.3731], ["Ga", 0.6667, 0.8333, 0.3731], ["Ga", 0.5, 0.0, 0.3731], ["Ga", 0.6667, 0.3333, 0.3731], ["Ga", 0.8333, 0.6667, 0.3731], ["Ga", 0.8333, 0.1667, 0.3731], ["N", 0.1667, 0.6667, 0.3596], ["N", 0.3333, 1.0, 0.3596], ["N", 0.1667, 0.1667, 0.3596], ["N", 0.3333, 0.5, 0.3596], ["N", 0.5, 0.8333, 0.3596], ["N", 0.5, 0.3333, 0.3596], ["N", 0.6667, 0.6667, 0.3596], ["N", 0.8333, 1.0, 0.3596], ["N", 0.6667, 0.1667, 0.3596], ["N", 0.8333, 0.5, 0.3596], ["N", 0.0, 0.8333, 0.3596], ["N", 1.0, 0.3333, 0.3596], ["H", 0.3333, 1.0, 0.3381], ["H", 0.1667, 0.1667, 0.3381], ["H", 0.3333, 0.5, 0.3381], ["H", 0.5, 0.8333, 0.3381], ["H", 0.6667, 0.6667, 0.3381], ["H", 0.6667, 0.1667, 0.3381], ["H", 0.8333, 0.5, 0.3381], ["H", 0.0, 0.8333, 0.3381], ["H", 1.0, 0.3333, 0.3381], ["Ga", 0.007, 0.5083, 0.9982], ["Ga", 0.1666, 0.8527, 0.9997], ["Ga", 0.0154, 0.0001, 0.0001], ["Ga", 0.1675, 0.34, 0.0075], ["Ga", 0.3365, 0.6801, 0.9987], ["Ga", 0.3151, 0.1479, 0.9994], ["Ga", 0.4965, 0.4951, 0.9962], ["Ga", 0.6677, 0.8341, 0.0003], ["Ga", 0.5045, 0.0065, 0.0002], ["Ga", 0.6654, 0.3299, 0.0013], ["Ga", 0.8307, 0.6636, 0.0008], ["Ga", 0.836, 0.166, 0.9959], ["N", 0.1679, 0.6778, 0.012], ["N", 0.3404, 0.0011, 0.0154], ["N", 0.1673, 0.1754, 0.0157], ["N", 0.3359, 0.509, 0.012], ["N", 0.5046, 0.8391, 0.0138], ["N", 0.491, 0.325, 0.0113], ["N", 0.6619, 0.662, 0.0126], ["N", 0.8419, 0.0012, 0.0113], ["N", 0.6741, 0.1675, 0.0136], ["N", 0.8355, 0.4992, 0.0132], ["N", 0.9917, 0.8261, 0.0155], ["N", 0.9986, 0.3376, 0.0124], ["Ga", 0.1667, 0.6689, 0.0537], ["Ga", 0.3346, 0.9998, 0.0555], ["Ga", 0.1669, 0.1663, 0.0563], ["Ga", 0.3366, 0.5037, 0.0547], ["Ga", 0.5006, 0.8347, 0.0546], ["Ga", 0.498, 0.3319, 0.0535], ["Ga", 0.6662, 0.6661, 0.0541], ["Ga", 0.8349, 0.0006, 0.0535], ["Ga", 0.6675, 0.1662, 0.0544], ["Ga", 0.8342, 0.5005, 0.0545], ["Ga", 0.9988, 0.8318, 0.0556], ["Ga", 0.9968, 0.3334, 0.0548], ["N", 0.0, 0.5, 0.0684], ["N", 0.1667, 0.8333, 0.0684], ["N", 0.0, 0.0, 0.0684], ["N", 0.1667, 0.3333, 0.0684], ["N", 0.3333, 0.6667, 0.0684], ["N", 0.3333, 0.1667, 0.0684], ["N", 0.5, 0.5, 0.0684], ["N", 0.6667, 0.8333, 0.0684], ["N", 0.5, 0.0, 0.0684], ["N", 0.6667, 0.3333, 0.0684], ["N", 0.8333, 0.6667, 0.0684], ["N", 0.8333, 0.1667, 0.0684], ["Ga", 0.0, 0.5, 0.1097], ["Ga", 0.1667, 0.8333, 0.1097], ["Ga", 0.0, 0.0, 0.1097], ["Ga", 0.1667, 0.3333, 0.1097], ["Ga", 0.3333, 0.6667, 0.1097], ["Ga", 0.3333, 0.1667, 0.1097], ["Ga", 0.5, 0.5, 0.1097], ["Ga", 0.6667, 0.8333, 0.1097], ["Ga", 0.5, 0.0, 0.1097], ["Ga", 0.6667, 0.3333, 0.1097], ["Ga", 0.8333, 0.6667, 0.1097], ["Ga", 0.8333, 0.1667, 0.1097], ["N", 0.1667, 0.6667, 0.1232], ["N", 0.3333, 1.0, 0.1232], ["N", 0.1667, 0.1667, 0.1232], ["N", 0.3333, 0.5, 0.1232], ["N", 0.5, 0.8333, 0.1232], ["N", 0.5, 0.3333, 0.1232], ["N", 0.6667, 0.6667, 0.1232], ["N", 0.8333, 1.0, 0.1232], ["N", 0.6667, 0.1667, 0.1232], ["N", 0.8333, 0.5, 0.1232], ["N", 0.0, 0.8333, 0.1232], ["N", 1.0, 0.3333, 0.1232], ["Ga", 0.1667, 0.6667, 0.1645], ["Ga", 0.3333, 1.0, 0.1645], ["Ga", 0.1667, 0.1667, 0.1645], ["Ga", 0.3333, 0.5, 0.1645], ["Ga", 0.5, 0.8333, 0.1645], ["Ga", 0.5, 0.3333, 0.1645], ["Ga", 0.6667, 0.6667, 0.1645], ["Ga", 0.8333, 1.0, 0.1645], ["Ga", 0.6667, 0.1667, 0.1645], ["Ga", 0.8333, 0.5, 0.1645], ["Ga", 0.0, 0.8333, 0.1645], ["Ga", 1.0, 0.3333, 0.1645], ["N", 0.0, 0.5, 0.1781], ["N", 0.1667, 0.8333, 0.1781], ["N", 0.0, 0.0, 0.1781], ["N", 0.1667, 0.3333, 0.1781], ["N", 0.3333, 0.6667, 0.1781], ["N", 0.3333, 0.1667, 0.1781], ["N", 0.5, 0.5, 0.1781], ["N", 0.6667, 0.8333, 0.1781], ["N", 0.5, 0.0, 0.1781], ["N", 0.6667, 0.3333, 0.1781], ["N", 0.8333, 0.6667, 0.1781], ["N", 0.8333, 0.1667, 0.1781], ["Ga", 0.0, 0.5, 0.2194], ["Ga", 0.1667, 0.8333, 0.2194], ["Ga", 0.0, 0.0, 0.2194], ["Ga", 0.1667, 0.3333, 0.2194], ["Ga", 0.3333, 0.6667, 0.2194], ["Ga", 0.3333, 0.1667, 0.2194], ["Ga", 0.5, 0.5, 0.2194], ["Ga", 0.6667, 0.8333, 0.2194], ["Ga", 0.5, 0.0, 0.2194], ["Ga", 0.6667, 0.3333, 0.2194], ["Ga", 0.8333, 0.6667, 0.2194], ["Ga", 0.8333, 0.1667, 0.2194], ["N", 0.1667, 0.6667, 0.2329], ["N", 0.3333, 1.0, 0.2329], ["N", 0.1667, 0.1667, 0.2329], ["N", 0.3333, 0.5, 0.2329], ["N", 0.5, 0.8333, 0.2329], ["N", 0.5, 0.3333, 0.2329], ["N", 0.6667, 0.6667, 0.2329], ["N", 0.8333, 1.0, 0.2329], ["N", 0.6667, 0.1667, 0.2329], ["N", 0.8333, 0.5, 0.2329], ["N", 0.0, 0.8333, 0.2329], ["N", 1.0, 0.3333, 0.2329], ["H", 0.3333, 1.0, 0.2544], ["H", 0.1667, 0.1667, 0.2544], ["H", 0.3333, 0.5, 0.2544], ["H", 0.5, 0.8333, 0.2544], ["H", 0.6667, 0.6667, 0.2544], ["H", 0.6667, 0.1667, 0.2544], ["H", 0.8333, 0.5, 0.2544], ["H", 0.0, 0.8333, 0.2544], ["H", 1.0, 0.3333, 0.2544], ["Sc", 0.0068, 0.1453, 0.6597], ["Y", 0.0386, 0.9258, 0.8173], ["Y", 0.3766, 0.6195, 0.7708], ["O", 0.6595, 0.6621, 0.6816], ["Sc", 0.4414, 0.5886, 0.8822], ["O", 0.2199, 0.6461, 0.6889], ["Y", 0.3154, 0.2715, 0.7704], ["Sc", 0.1378, 0.7921, 0.8762], ["Sc", 0.6887, 0.8325, 0.7128], ["Y", 0.0242, 0.6288, 0.7607], ["O", 0.0235, 0.5208, 0.9584], ["O", 0.6174, 0.654, 0.7401], ["O", 0.977, 0.9896, 0.6318], ["O", 0.2307, 0.3895, 0.7943], ["O", 0.2054, 0.0677, 0.7485], ["O", 0.7235, 0.9804, 0.7406], ["Y", 0.6564, 0.0067, 0.6598], ["O", 0.4184, 0.3893, 0.8717], ["O", 0.1469, 0.7989, 0.7304], ["O", 0.6916, 0.3381, 0.9632], ["O", 0.1577, 0.803, 0.9168], ["O", 0.6571, 0.83, 0.6325], ["O", 0.3457, 0.1751, 0.6307], ["N", 0.8422, 0.9729, 0.6845], ["Y", 0.2049, 0.6308, 0.8331], ["O", 0.181, 0.6048, 0.786], ["Sc", 0.6174, 0.3998, 0.8839], ["O", 0.8442, 0.1629, 0.9577], ["Y", 0.9223, 0.4093, 0.8735], ["O", 0.8028, 0.7319, 0.8151], ["N", 0.1625, 0.0019, 0.9744], ["O", 0.8691, 0.1854, 0.7854], ["O", 0.3439, 0.7172, 0.9609], ["Y", 0.4688, 0.6578, 0.6577], ["Sc", 0.163, 0.6612, 0.6484], ["O", 0.3475, 0.5622, 0.8431], ["Sc", 0.3655, 0.3901, 0.829], ["O", 0.1212, 0.5956, 0.8781], ["Y", 0.8425, 0.1924, 0.7245], ["N", 0.8287, 0.5649, 0.8676], ["Y", 0.2118, 0.6215, 0.9244], ["Sc", 0.6848, 0.6873, 0.9403], ["N", 0.523, 0.4323, 0.7974], ["Sc", 0.4986, 0.4872, 0.7139], ["O", 0.3213, 0.66, 0.6293], ["O", 0.6169, 0.5824, 0.9029], ["O", 0.4845, 0.4901, 0.6312], ["Sc", 0.3412, 0.009, 0.6478], ["O", 0.6427, 0.8217, 0.9614], ["O", 0.7973, 0.5259, 0.774], ["Sc", 0.2773, 0.9408, 0.7653], ["Sc", 0.6701, 0.6248, 0.7805], ["Sc", 0.8444, 0.162, 0.8283], ["N", 0.4552, 0.1091, 0.7841], ["Sc", 0.8452, 0.4935, 0.9437], ["O", 0.5227, 0.8303, 0.6911], ["Y", 0.5399, 0.2031, 0.7068], ["O", 0.3554, 0.4754, 0.6839], ["O", 0.8436, 0.1589, 0.6333], ["N", 0.1264, 0.145, 0.9126], ["O", 0.3998, 0.8398, 0.7525], ["O", 0.7142, 0.193, 0.687], ["Sc", 0.3417, 0.8253, 0.7103], ["N", 0.6987, 0.3304, 0.6341], ["Sc", 0.3231, 0.3094, 0.6562], ["Sc", 0.6118, 0.3168, 0.7701], ["O", 0.5763, 0.7526, 0.7903], ["O", 0.5081, 0.0267, 0.9612], ["Y", 0.802, 0.7508, 0.8763], ["O", 0.6153, 0.2973, 0.8475], ["Y", 0.0722, 0.9375, 0.9303], ["O", 0.4289, 0.7572, 0.9042], ["O", 0.8306, 0.6566, 0.9608], ["O", 0.1748, 0.1648, 0.6827], ["Y", 0.527, 0.9175, 0.8698], ["O", 0.777, 0.3646, 0.9102], ["N", 0.6421, 0.0092, 0.8261], ["O", 0.4973, 0.99, 0.6312], ["O", 0.3256, 0.4502, 0.7398], ["O", 0.4938, 0.491, 0.9577], ["N", 0.954, 0.4181, 0.8252], ["Y", 0.6108, 0.0128, 0.7758], ["O", 0.9269, 0.2028, 0.8732], ["Y", 0.0934, 0.1351, 0.8665], ["O", 0.5008, 0.3325, 0.7394], ["Y", 0.3453, 0.3284, 0.9217], ["O", 0.2849, 0.4803, 0.9103], ["Sc", 0.8555, 0.3259, 0.653], ["O", 0.0185, 0.4188, 0.7439], ["N", 0.1723, 0.836, 0.6351], ["Sc", 0.8208, 0.8295, 0.6525], ["Y", 0.8731, 0.0862, 0.9185], ["O", 0.0045, 0.4938, 0.6319], ["O", 0.6188, 0.7751, 0.8617], ["O", 0.0377, 0.9008, 0.8645], ["O", 0.9901, 0.2973, 0.6855], ["Sc", 0.517, 0.8715, 0.9405], ["Sc", 0.0404, 0.376, 0.787], ["O", 0.6369, 0.0353, 0.9098], ["Y", 0.4206, 0.1085, 0.8304], ["N", 0.8454, 0.8653, 0.9177], ["Sc", 0.6965, 0.8503, 0.8236], ["O", 0.1653, 0.3041, 0.6335], ["Y", 0.1499, 0.9872, 0.7072], ["O", 0.6743, 0.2118, 0.7445], ["N", 0.3537, 0.0023, 0.693], ["O", 0.8255, 0.6739, 0.6311], ["N", 0.3126, 0.8721, 0.8503], ["N", 0.2396, 0.1598, 0.8259], ["O", 0.109, 0.8177, 0.789], ["Sc", 0.6159, 0.1893, 0.9321], ["O", 0.4931, 0.2471, 0.9129], ["Y", 0.6609, 0.4897, 0.6515], ["Y", 0.7778, 0.4898, 0.8246], ["Y", 0.1719, 0.4464, 0.7072], ["O", 0.5106, 0.3542, 0.6836], ["O", 0.905, 0.0131, 0.8311]]}, "definitions": "The barrier for holes is the channel's valence edge less the insulator's, and that for electrons is the insulator's conduction edge less the channel's. By our own rule, the glass's valence edge passes over one filled level for every 20 anions, which in oxides usually puts it 0.2 to 0.7 eV under the highest, and with nitrogen can put it further. Its conduction edge passes over up to as many empty levels that are spread over fewer than ten atoms.", "run_times": ["r²SCAN and HSE06 on the channel's crystal (4 atoms): 11 s on 16 vCPUs (Intel Xeon).", "melt, quench and vibrations of the glass with PET-MAD, 6 runs (104 atoms): 1,481 to 5,841 s each on 4 vCPUs (AMD EPYC).", "r²SCAN relaxation of the glass in the DFT code, 6 runs (104 atoms): 100 to 477 s each on 16 vCPUs (AMD EPYC).", "levels of the glass in the DFT code, once with HSE06 and twice with dielectric-dependent PBE0, 6 runs (104 atoms): 223 to 449 s each on 16 vCPUs (AMD EPYC, Intel Xeon).", "melt and quench of the insulator on the channel with PET-MAD, 10 runs (285 atoms): 625 to 1,804 s each on 16 vCPUs (AMD EPYC, Intel Xeon).", "r²SCAN relaxation of the stack in the DFT code, 10 runs (375 atoms): 443 to 846 s each on 16 vCPUs (Intel Xeon)."]}